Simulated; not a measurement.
{"formula": "Zr3N4", "space_group": "Pnma", "property": "elastic stiffness", "method": {"name": "r²SCAN, from the stresses under strains of about 1% with the atoms relaxed, at 0 K", "program": "dft", "known_error": "In our tests of r²SCAN on semiconductors and insulators without moments, the bulk modulus was typically 6% from the measured one (167 crystals), and the shear modulus 4%, mostly too high (57)."}, "notes": ["The constants are the independent ones, in Voigt's notation, with x along a and y in the plane of a and b.", "The first three moduli are a polycrystal's, as Hill's means of Reuss's and Voigt's bounds, and they give the sound speeds and the Debye temperature. The hydrostatic bulk modulus is a single crystal's, in the limit of zero pressure. The minimum conductivity is Cahill's estimate of what vibrations alone would carry in the same solid fully disordered, at high temperature, and isn't the crystal's.", "An elastically stable crystal can still have unstable vibrations.", "The remaining notes are on the crystal's structure and ground state.", "The gap in r²SCAN is typically 20 to 30% too narrow, by our tests."], "values": {"bulk_modulus_GPa": 206, "shear_modulus_GPa": 96.6, "young_modulus_GPa": 251, "poisson_ratio": 0.3, "elastically_stable": true, "elastic_constants_GPa": {"C11": 235, "C12": 141, "C13": 133, "C22": 426, "C23": 127, "C33": 467, "C44": 51.7, "C55": 103, "C66": 126}, "density_g_per_cm3": 6.3, "hydrostatic_bulk_modulus_GPa": 196, "bulk_modulus_bounds_GPa": [196, 215], "shear_modulus_bounds_GPa": [88.5, 105], "universal_anisotropy_index": 1.0, "bulk_over_shear_modulus": 2.13, "young_moduli_along_x_y_z_GPa": [170, 336, 385], "linear_compressibilities_along_x_y_z_per_TPa": [3.07, 1.04, 0.98], "longitudinal_sound_speed_km_per_s": 7.29, "transverse_sound_speed_km_per_s": 3.92, "mean_sound_speed_km_per_s": 4.37, "debye_temperature_K": 562, "minimum_lattice_thermal_conductivity_W_per_m_K": 1.6}, "measured": ["Measured on Zr3N4 (Pnma): Young's modulus 171.5 GPa (film, mean of five paired hardness and modulus readings).", "Measured on Zr3N4 (cubic (c-Zr3N4), I-43d): bulk modulus 219 GPa.", "Measured on Zr3N4 (cubic, I-43d): bulk modulus 224 GPa.", "Measured on Zr3N4 (I-43d): bulk modulus 217 GPa (give or take 20, corrected for porosity, by picosecond laser ultrasonics, on a porous, oxygen-bearing polycrystal).", "Measured on Zr3N4 (cubic (c-Zr3N4), I-43d): density 7.15 g/cm³.", "Measured on Zr3N4 (phase not stated): density 5.9 g/cm³."], "structure": {"cell": {"a": 9.798, "b": 3.282, "c": 10.818}, "sites": [["Zr", "4c", 0.0691, 0.25, 0.1249], ["Zr", "4c", 0.1069, 0.25, 0.5936], ["Zr", "4c", 0.2308, 0.25, 0.8529], ["N", "4c", 0.0059, 0.25, 0.7745], ["N", "4c", 0.2625, 0.25, 0.2151], ["N", "4c", 0.3568, 0.25, 0.4818], ["N", "4c", 0.397, 0.25, 0.9723]], "relaxed_in": "r²SCAN", "starting_structure": "a calculated one from the Materials Project"}, "ground_state": {"method": "r²SCAN", "program": "dft", "energy_above_hull_meV_per_atom": 0, "magnetic_order": "none"}, "run_times": {"this_property": ["r²SCAN relaxation in a fixed cell for the elastic constants, 7 runs (28 atoms, 81 k-points): from 15 s (3 steps) to 41 s (5 steps) on 16 vCPUs (AMD EPYC), summing to 4.0 min."]}}